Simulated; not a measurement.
{"formula": "Ta2GaC", "space_group": "R3m", "property": "surface energy and work function", "of": {"face": "(1 0 -1 1)", "terminations": ["Ta, with C at 1.04 Å beneath it as cut", "Ta, with Ga at 0.60 Å beneath it as cut"]}, "method": {"name": "r²SCAN on a slab", "program": "dft", "known_error": "In our r²SCAN tests, work functions were 0.2 eV too low on average and up to 0.7 (37 faces of 16 crystals), and five elements' mean surface energies within 21% of measurement; compounds' are untested."}, "notes": ["The surface stress is rough: in our test on one face of a metal, it went from 0.8 to 1.9 N/m with the mesh and the thickness.", "The cut breaks 28.1 Ta–Ta (3.07 to 3.09 Å), 14.1 Ta–Ga (2.80 to 2.83 Å), 9.4 Ga–Ga (3.09 Å) and 9.4 Ta–C (2.17 to 2.18 Å) bonds per nm², for the two new faces together.", "The slab's two sides differ, so its energy and stress are their means, and any pair of numbers is in the order of the terminations.", "The slab is bare and stoichiometric. A learned potential (PET-OMat) chose its cut and starting positions, from which r²SCAN relaxed it, with its middle held. A reconstruction may have been missed, and no other thickness was tried.", "The values leave out spin–orbit coupling."], "values": {"mean_surface_energy_J_per_m2": 2.81, "work_function_eV": [3.96, 3.99], "mean_tensile_surface_stress_averaged_over_directions_N_per_m": 1.6, "outer_atoms_move_out_from_slab_middle_A": [{"Ta": -0.21}, {"Ta": -0.23}]}, "structure": {"cell": {"a": 3.087, "c": 20.558}, "sites": [["Ta", "3a", 0, 0, 0], ["Ta", "3a", 0, 0, 0.2117], ["Ga", "3a", 0, 0, 0.4382], ["C", "3a", 0, 0, 0.6061]], "relaxed_in": "r²SCAN", "starting_structure": "a calculated one from the Alexandria database", "slab": {"atoms": 24, "thickness_A": 15.9, "surface_cell": {"a": 3.09, "b": 7.08, "gamma": 102.6}}}, "ground_state": {"method": "r²SCAN", "program": "dft", "energy_above_hull_meV_per_atom": 0, "magnetic_order": "none"}, "run_times": {"this_property": ["The learned potential PET-OMat, first guess at the structure, which DFT may not use (4 atoms): 12 s on 4 vCPUs (AMD EPYC).", "The learned potential PET-OMat, screening and relaxations of candidate slabs, 3 runs (at most 112 atoms): from 32 s (1 face) to 2.7 min (13 faces) on 16 vCPUs (AMD EPYC), summing to 3.9 min.", "r²SCAN relaxation in a fixed cell, 3 runs (cell with vacuum): from 30 s to 84 s (both of those: 24 atoms, 72 k-points, 6 steps) on 16 vCPUs, summing to 2.5 min.", "r²SCAN relaxation in a fixed cell (8 atoms, 144 k-points, cell with vacuum, 4 steps): 17 s on 4 vCPUs (Intel Xeon).", "r²SCAN single point, 4 runs: from 13 s (16 atoms, 198 k-points, cell with vacuum) to 92 s (24 atoms, 144 k-points, cell with vacuum) on 16 vCPUs, summing to 3.8 min.", "r²SCAN single point, 4 runs: from 31 s (8 atoms, 324 k-points, cell with vacuum) to 2.0 min (4 atoms, 3,744 k-points) on 4 vCPUs (Intel Xeon), summing to 5.5 min.", "Together these used 3.1 vCPU-hours.", "These runs were for 4 cuts of its faces together."]}}